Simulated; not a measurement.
{"formula": "Al3AsSe3", "space_group": "Cm", "property": "piezoelectric response", "method": {"name": "r²SCAN+rVV10, from the Berry phases and stresses of strained cells, the Born charges and the vibrations at Γ, at 0 K, with the response to a field in r²SCAN", "program": "dft", "known_error": "In our tests of r²SCAN on three crystals like wurtzite, d₃₃ was 2 to 20% from the measured one, and a soft crystal's coefficients, or those whose electrons' and atoms' parts largely cancel, can be much further off."}, "notes": ["The coefficients are the independent ones of one domain, in Voigt's notation, with x along a and y in the plane of a and b. e is for a held strain, and d for a free crystal. Both change sign in the inverted crystal.", "The remaining notes are on the crystal's structure and ground state.", "The gap in r²SCAN+rVV10 is typically 20 to 30% too narrow, by our tests."], "caution": "Some of these results are doubtful; see the notes after them.", "values": {"largest_longitudinal_e_C_per_m2": 0.2, "largest_longitudinal_d_pC_per_N": 2.7, "largest_shear_d_pC_per_N": 4.9, "size_of_hydrostatic_d_pC_per_N": 2.0, "largest_longitudinal_g_mV_m_per_N": 35.8, "largest_thickness_coupling_k2_percent": 0.6, "largest_shear_thickness_coupling_k2_percent": 0.9, "largest_clamped_film_e31f_C_per_m2": 0.14, "largest_harvesting_figure_GPa": 0.28, "e_C_per_m2": {"e11": 0.16, "e12": 0.08, "e13": -0.04, "e15": 0.1, "e24": 0.08, "e26": 0.08, "e31": 0.07, "e32": 0.05, "e33": 0.05, "e35": -0.06}, "d_pC_per_N": {"d11": 1.8, "d12": 0.5, "d13": -0.5, "d15": 4.0, "d24": 1.7, "d26": 3.9, "d31": 0.6, "d32": 0.6, "d33": -0.2, "d35": -2.5}, "elastic_constants_GPa": {"C11": 97.3, "C12": 13.3, "C13": 23.2, "C22": 110, "C23": 29.2, "C33": 88.1, "C44": 34.3, "C55": 24.6, "C66": 18.4, "C15": -1.2, "C25": 5.2, "C35": -12.6, "C46": 6.2}}, "structure": {"cell": {"a": 12.987, "b": 3.879, "c": 6.803, "beta": 99.13}, "sites": [["Al", "2a", 0, 0, 0], ["Al", "2a", 0.2304, 0, 0.7678], ["Al", "2a", 0.4935, 0, 0.5046], ["As", "2a", 0.4221, 0, 0.8142], ["Se", "2a", 0.1805, 0, 0.0788], ["Se", "2a", 0.6808, 0, 0.5493], ["Se", "2a", 0.9248, 0, 0.3109]], "relaxed_in": "r²SCAN+rVV10", "starting_structure": "a calculated one, made by putting other elements into a structure from the Materials Project or the Crystallography Open Database and relaxing it with the learned potential PET-OMat"}, "ground_state": {"method": "r²SCAN+rVV10", "program": "dft", "energy_above_hull_meV_per_atom": 13, "magnetic_order": "none"}, "notes_on_the_results": {"notes": ["The longitudinal e is largest in size along (x, y, z) = (0.96, 0.00, 0.29), at +0.20 C/m². Of that, −0.52 comes from the electrons with the atoms held, and +0.72 from the atoms' shifts.", "A plate's most nearly longitudinal thickness vibration has a coupling k² of up to 0.6%, with the plate's normal along (x, y, z) = (0.85, 0.41, 0.34). Along it, the static permittivity with the cell held is 8.3, and the stiffness against stretching is 83 GPa. A shear thickness vibration's k² is up to 0.9%, with the normal along (x, y, z) = (−0.97, 0.00, 0.26). Its motion is along (x, y, z) = (0.22, 0.00, 0.98), with an e of 0.14 C/m² in size and a stiffness at zero field of 31.9 GPa. The static permittivity along that normal is 8.2.", "In a film that its substrate holds in the plane, the transverse coefficient e₃₁,f, which is the charge on its faces for a stretch in the plane, is up to 0.14 C/m² in size, with the film's normal along (x, y, z) = (−0.64, 0.00, 0.77). With that normal, e₃₁,f is −0.14 C/m² for a stretch along (x, y, z) = (0.77, 0.00, 0.64), against −0.04 for one across that. Of the −0.14, +0.43 comes from the electrons with the atoms held, and −0.57 from the atoms' shifts. The harvesting figure e₃₁,f²/ε is up to 0.28 GPa, with the normal along (x, y, z) = (−0.64, 0.00, 0.77), where the film's relative permittivity is 8.2.", "In size, the largest longitudinal d is 2.7 pC/N, along (x, y, z) = (0.78, 0.56, 0.27). The largest voltage coefficient g of a plate with electrodes on its faces, which is d over the free crystal's permittivity, both along its normal, is 35.8 mV m/N, along (x, y, z) = (0.86, 0.41, 0.30). The largest shear coefficient of any cut is 4.9 pC/N in size, with the field along (x, y, z) = (−0.97, 0.00, 0.24), and the shear in a plane that contains the field. The hydrostatic coefficient, which is the polarisation that an equal pressure on all sides gives, is 2.0 pC/N in size.", "The electrons' and the atoms' parts largely cancel, so e and the figures that follow from it are rough."]}, "run_times": {"this_property": ["r²SCAN+rVV10 finite-difference Γ-point phonons with their ground state (7 atoms, 96 k-points): 69 s on 16 vCPUs (AMD EPYC).", "r²SCAN DFPT permittivity and Born charges with their ground state (7 atoms, 96 k-points, 432-point k-mesh for the density and further k-points of its own for the field's response): 39 s on 16 vCPUs (AMD EPYC).", "r²SCAN+rVV10 single point with Berry-phase polarisation, 9 runs (7 atoms, 405 k-points): 8 to 21 s each on 16 vCPUs (AMD EPYC), summing to 2.1 min.", "Together these used 63 vCPU-minutes."]}}